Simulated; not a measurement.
{"formula": "Sc3AlO6", "space_group": "R-3", "property": "band gap under pressure", "method": {"name": "r²SCAN, from cells of slightly less and more volume with the shape and atoms relaxed, at 0 K", "program": "dft", "known_error": "In our tests of r²SCAN on nine mostly stiff crystals without moments, the gap's dE/d ln V was on average 1.0 eV from the measured one and its dE/dP 7 meV per GPa, though a soft crystal's error per GPa can be many times that."}, "notes": ["The remaining notes are on the crystal's structure and ground state.", "The gap in r²SCAN is typically 20 to 30% too narrow, by our tests."], "values": {"gap_slope_with_pressure_meV_per_GPa": 15.1, "gap_slope_with_log_volume_eV": -2.93, "least_direct_gap_slope_with_log_volume_eV": -3.13, "hydrostatic_bulk_modulus_GPa": 193}, "structure": {"cell": {"a": 8.681, "c": 10.099}, "sites": [["Sc", "18f", 0.0422, 0.268, 0.205], ["Al", "3a", 0, 0, 0], ["Al", "3b", 0, 0, 0.5], ["O", "18f", 0.0269, 0.1845, 0.8843], ["O", "18f", 0.0263, 0.202, 0.4011]], "relaxed_in": "r²SCAN", "starting_structure": "a calculated one from the Alexandria database"}, "ground_state": {"method": "r²SCAN", "program": "dft", "energy_above_hull_meV_per_atom": 0, "band_gap_eV": 4.98, "magnetic_order": "none"}, "notes_on_the_results": {"notes": ["With 2% less and more volume (steps of 0.02 in ln V), and the shape and atoms relaxed, the pressure changes by +4.03 and −3.71 GPa, which is a bulk modulus of 193 GPa. Each 1% of volume changes a by 0.30% and c by 0.39%.", "The r²SCAN gap changes by +59 meV when squeezed and by −58 meV when stretched, so dE/d ln V is −2.93 eV and dE/dP is 15.1 meV per GPa.", "The least direct gap changes by +63 meV when squeezed and by −62 meV when stretched, so its dE/d ln V is −3.13 eV and its dE/dP is 16.2 meV per GPa."]}, "run_times": {"this_property": ["r²SCAN relaxation in a fixed cell, 5 runs (20 atoms, 196 k-points): from 13 s (2 steps) to 31 s (5 steps) on 16 vCPUs, summing to 1.9 min.", "r²SCAN single point with band energies, 2 runs (20 atoms, 54 k-points, bands at 35 k-points): 8 s each on 4 vCPUs (AMD EPYC).", "r²SCAN single point with band energies (20 atoms, 54 k-points, bands at 40 k-points): 12 s on 16 vCPUs (AMD EPYC).", "Together these used 34 vCPU-minutes."]}}